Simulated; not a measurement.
{"formula": "W2TeSeS2", "space_group": "P3m1", "property": "Bader charges", "method": {"name": "r²SCAN+rVV10, with Bader's analysis of the density", "program": "our DFT code", "known_error": "In our tests on over 100 crystals, our DFT code's and VASP's mean charges of an element differed by 0.01 e in the median, and by about 0.3 e at most, in perchlorates, where our DFT code's match a calculation with all the electrons."}, "notes": ["Sites are numbered by element in the order of the structure's list, and are given only where an element's atoms differ by 0.05 e or more.", "A Bader charge is not an oxidation state: in a salt it's usually smaller, and in an alloy it also counts how the atoms share the space.", "Our own script averages the atoms' charges, and gives any maximum of the density on a bond between two like atoms of a non-metal or metalloid to those atoms.", "Electrons between the atoms, as in an electride, count as an atom's unless the density has a maximum there.", "The values leave out spin–orbit coupling."], "caution": "The crystal's structure or ground state is in some doubt; see the notes after the results.", "values": {"mean_charges_e": {"W": 1.2, "Te": -0.3, "Se": -0.59, "S": -0.75}, "charges_of_unlike_sites_e": {"W1": 1.49, "W2": 1.16, "W3": 1.49, "W4": 0.64}, "mean_basin_volumes_Å3": {"W": 14.1, "Te": 26.7, "Se": 23.7, "S": 22.0}}, "structure": {"cell": {"a": 3.284, "c": 26.255}, "sites": [["W", "1a", 0, 0, 0], ["W", "1a", 0, 0, 0.4771], ["W", "1b", "1/3", "2/3", 0.2345], ["W", "1b", "1/3", "2/3", 0.743], ["Te", "1a", 0, 0, 0.6704], ["Te", "1a", 0, 0, 0.8156], ["Se", "1b", "1/3", "2/3", 0.4135], ["Se", "1b", "1/3", "2/3", 0.5408], ["S", "1a", 0, 0, 0.1764], ["S", "1a", 0, 0, 0.2926], ["S", "1b", "1/3", "2/3", 0.0581], ["S", "1b", "1/3", "2/3", 0.9419]], "relaxed_in": "r²SCAN+rVV10", "starting_structure": "a calculated one from the Alexandria database"}, "ground_state": {"method": "r²SCAN+rVV10", "program": "our DFT code", "energy_above_hull_meV_per_atom": 68, "magnetic_order": "none"}, "notes_on_the_results": {"notes": ["The remaining notes are on the crystal's structure and ground state.", "The ground state's bands, in r²SCAN+rVV10, touch or overlap only slightly, and that functional can close a real gap.", "The ground state's energy and bands, with and without spin–orbit coupling, are from runs with 0.005 eV of smearing, since a wider one can hold a slight gap open. Its structure was relaxed with 0.05 eV, which the run for this record's own values had too."]}, "run_times": {"this_property": ["Our DFT code, r²SCAN+rVV10 single point with Bader charges (12 atoms, 450 k-points): 18 s on 16 vCPUs (AMD EPYC)."]}}